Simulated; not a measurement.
{"formula": "ZrIr5", "space_group": "Cmmm", "property": "Mössbauer parameters", "of": {"nucleus": "193Ir"}, "method": {"name": "r²SCAN", "program": "dft", "known_error": "These runs use's own PAW data, which differ from the ground state's."}, "notes": ["Spin–orbit coupling is left out, which can move the gradients at and beside Ir. In our tests it moved some heavy elements' by next to nothing, and Bi's in Bi₂Se₃ by over half.", "Where the asymmetry is near 1, the signs and Vzz's axis say little."], "caution": "Some of these results are doubtful; see the notes after them.", "values": {"sites": {"Ir1": {"isomer_shift_mm_per_s": 0.55, "quadrupole_splitting_mm_per_s": 1.21, "Vzz_1e21_V_per_m2": 6.9, "asymmetry": 0.93, "Vzz_axis": "along a"}, "Ir2": {"isomer_shift_mm_per_s": 0.31, "quadrupole_splitting_mm_per_s": 0.14, "Vzz_1e21_V_per_m2": 0.84, "asymmetry": 0.88, "Vzz_axis": "along b"}, "Ir3": {"isomer_shift_mm_per_s": 0.27, "quadrupole_splitting_mm_per_s": -0.27, "Vzz_1e21_V_per_m2": -1.53, "asymmetry": 0.93, "Vzz_axis": "along a"}}, "mean_isomer_shift_mm_per_s": 0.34}, "structure": {"cell": {"a": 3.913, "b": 11.87, "c": 3.904}, "sites": [["Zr", "2a", 0, 0, 0], ["Ir", "2c", 0.5, 0, 0.5], ["Ir", "4i", 0, 0.3326, 0], ["Ir", "4j", 0, 0.1724, 0.5]], "relaxed_in": "r²SCAN", "starting_structure": "a calculated one from the Alexandria database"}, "ground_state": {"method": "r²SCAN", "program": "dft", "energy_above_hull_meV_per_atom": 63, "magnetic_order": "none"}, "notes_on_the_results": {"notes": ["The parameters are for atoms at rest. Velocities are for the γ ray of 73 keV. The splitting has the sign of eQVzz, for the ground level's tabulated quadrupole moment Q of +751 mb (Stone, IAEA, INDC(NDS)-0833, 2021). A site's number counts its element's sites in the structure's order.", "At Ir2, a coarser mesh of k-points changes the quadrupole splitting by 0.01 mm/s.", "At Ir3, a coarser mesh of k-points changes the quadrupole splitting by 0.01 mm/s.", "By Löwdin's projections in the DFT code, Ir1's d orbitals hold 7.92 electrons, and dxy + dx²−y² − (dxz + dyz)/2 − dz² is −0.09, with z along the axis of Vzz; Ir2's d orbitals hold 7.89 electrons, and dxy + dx²−y² − (dxz + dyz)/2 − dz² is −0.03, with z along the axis of Vzz; Ir3's d orbitals hold 7.90 electrons, and dxy + dx²−y² − (dxz + dyz)/2 − dz² is +0.06, with z along the axis of Vzz. These counts move charge from anions to cations, so they compare only between sites with like neighbours, and to about 0.03 electron. A positive imbalance makes Vzz more positive, but uneven p orbitals, which aren't counted, often outweigh it.", "The isomer shift is against Ir metal, from the density at the nucleus by a straight line that is fitted to the measured shifts of 7 sites. So few sites make the known error itself unsure, and five of them are complex ions, which we calculated in salts of our own choice."]}, "run_times": {"this_property": ["r²SCAN single point with electric field gradients (6 atoms, 4,200 k-points): 2.6 min on 4 vCPUs (Intel Xeon).", "r²SCAN single point with electric field gradients on a coarser k-mesh as a check (6 atoms, 2,112 k-points): 58 s on 4 vCPUs (Intel Xeon).", "r²SCAN single point (6 atoms, 972 k-points): 30 s on 4 vCPUs (Intel Xeon).", "Together these used 16 vCPU-minutes."]}}